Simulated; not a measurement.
{"formula": "ZnHf6N3", "space_group": "P2_1/m", "property": "electric field gradients and quadrupole couplings", "method": {"name": "r²SCAN", "program": "dft", "known_error": "In our tests on 74 crystals, 83 quadrupole couplings of various elements lay typically 10% from the measured ones, and within 25% four times in five, though small ones can be far off."}, "notes": ["The gradients are for atoms at rest. Vzz is the tensor's principal value of largest size. A coupling is the size of eQVzz/h, for the isotope's tabulated quadrupole moment Q (Stone, IAEA, INDC(NDS)-0833, 2021). A site's number counts its element's sites in the structure's order.", "Spin–orbit coupling is left out, which can move the gradients at and beside Hf. In our tests it moved some heavy elements' by next to nothing, and Bi's in Bi₂Se₃ by over half."], "caution": "Some of these results are doubtful; see the notes after them.", "values": {"sites": {"Zn": {"Vzz_1e21_V_per_m2": 6.11, "asymmetry": 0.53, "isotope": "67Zn", "quadrupole_coupling_size_MHz": 18.0, "highest_NQR_line_MHz": 5.15}, "Hf1": {"Vzz_1e21_V_per_m2": -16.0, "asymmetry": 0.91, "isotope": "177Hf", "quadrupole_coupling_size_MHz": 1303, "highest_NQR_line_MHz": 254}, "Hf2": {"Vzz_1e21_V_per_m2": 24.1, "asymmetry": 0.11, "isotope": "177Hf", "quadrupole_coupling_size_MHz": 1964, "highest_NQR_line_MHz": 420}, "Hf3": {"Vzz_1e21_V_per_m2": 8.68, "asymmetry": 0.08, "isotope": "177Hf", "quadrupole_coupling_size_MHz": 707, "highest_NQR_line_MHz": 151}, "Hf4": {"Vzz_1e21_V_per_m2": -2.55, "asymmetry": 0.54, "isotope": "177Hf", "quadrupole_coupling_size_MHz": 208, "highest_NQR_line_MHz": 43.2}, "Hf5": {"Vzz_1e21_V_per_m2": 13.8, "asymmetry": 0.43, "isotope": "177Hf", "quadrupole_coupling_size_MHz": 1121, "highest_NQR_line_MHz": 236}, "Hf6": {"Vzz_1e21_V_per_m2": 7.01, "asymmetry": 0.32, "isotope": "177Hf", "quadrupole_coupling_size_MHz": 571, "highest_NQR_line_MHz": 121}, "N1": {"Vzz_1e21_V_per_m2": -1.15, "asymmetry": 0.67, "Vzz_axis": "along b", "isotope": "14N", "quadrupole_coupling_size_MHz": 0.57, "highest_NQR_line_MHz": 0.523}, "N2": {"Vzz_1e21_V_per_m2": -0.11, "asymmetry": 0.74, "Vzz_axis": "along b", "isotope": "14N", "quadrupole_coupling_size_MHz": 0.054, "highest_NQR_line_MHz": 0.051}, "N3": {"Vzz_1e21_V_per_m2": 1.96, "asymmetry": 0.23, "Vzz_axis": "towards a neighbouring Hf", "isotope": "14N", "quadrupole_coupling_size_MHz": 0.97, "highest_NQR_line_MHz": 0.783}}}, "structure": {"cell": {"a": 9.966, "b": 3.19, "c": 10.099, "beta": 108.32}, "sites": [["Zn", "2e", 0.1117, 0.25, 0.365], ["Hf", "2e", 0.0438, 0.25, 0.8737], ["Hf", "2e", 0.2592, 0.25, 0.169], ["Hf", "2e", 0.4487, 0.25, 0.7355], ["Hf", "2e", 0.6406, 0.25, 0.5472], ["Hf", "2e", 0.6536, 0.25, 0.0507], ["Hf", "2e", 0.8432, 0.25, 0.3615], ["N", "2e", 0.2358, 0.25, 0.7861], ["N", "2e", 0.4507, 0.25, 0.3584], ["N", "2e", 0.858, 0.25, 0.9767]], "relaxed_in": "r²SCAN", "starting_structure": "a calculated one from the Alexandria database"}, "ground_state": {"method": "r²SCAN", "program": "dft", "energy_above_hull_meV_per_atom": 93, "magnetic_order": "none"}, "notes_on_the_results": {"notes": ["By Löwdin's projections, N1's p orbital along the axis of Vzz holds 1.43 electrons, and the two across it 1.39 each on average; N2's p orbital along the axis of Vzz holds 1.40 electrons, and the two across it 1.39 each on average; N3's p orbital along the axis of Vzz holds 1.37 electrons, and the two across it 1.42 each on average. These counts move charge from anions to cations, so they compare only between sites with like neighbours, and to about 0.03 electron. In our tests an imbalance of under 0.2 electron followed the gradient poorly.", "At Zn, Hf1, Hf2, Hf3, Hf4, Hf5 and Hf6, a coarser mesh of k-points may change the gradient by up to a quarter, or by 0.04 × 10²¹ V/m² where it is small.", "Where the asymmetry is near 1, Vzz's sign and axis say little."]}, "run_times": {"this_property": ["r²SCAN single point with electric field gradients, 2 runs (20 atoms): 35 s (300 k-points) and 64 s (624 k-points) on 16 vCPUs (AMD EPYC).", "r²SCAN single point (20 atoms, 300 k-points): 44 s on 16 vCPUs (AMD EPYC).", "Together these used 38 vCPU-minutes."]}}